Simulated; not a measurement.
{"material": "amorphous C₇₈Si₁₂N₁₀ at 2.851 g/cm³", "family": "covalent amorphous films", "design": {"base": "C", "second": "Si", "second_percent": 12, "third": "N", "third_percent": 10, "fourth": null, "fourth_percent": 0, "packing": 88}, "nominal_atomic_percent": {"C": 78.0, "N": 10.0, "Si": 12.0}, "method": "One cell of this glass, which learned potentials quenched from the melt and DFT then relaxed. One cell's values scatter about the glass's. Springs hindered gas molecules from forming while it was hot, and where there is Si they also hinder any O from bonding to C or H. The density is an input. So fast a quench leaves far more dangling bonds than a real film has, and the composition may really crystallise or unmix. VASP then calculated the cells in r²SCAN+rVV10 at one k-point, without spin. A learned potential proposes how the ions follow a strain or a field, and directions in which it slides are pinned. That can leave one cell's modulus a fifth too high. The moduli are Voigt's averages, an upper bound. Neighbours are counted within 0.4 Å of the sum of their covalent radii but not across four-membered rings, and their means are over the atoms other than hydrogen. The mean bond length averages each kind of bond's median, and leaves out bonds to hydrogen. The formation energy is from the elements' crystals and molecules, with no correction. The electrons' responses are plain r²SCAN's. The spectrum is of independent electrons on a finer mesh, with the empty bands raised by HSE06's shift. The index is at 633 nm, from ε∞ in a finite field, with that spectrum's dispersion.", "check_against_measurements": {"summary": "Against measurements on deposited films, at their measured densities, this method's mean error, and its root-mean-square error in a change, were: Young's modulus 15% high and 31% (9 cases, and 4 with no value); index 31% high and 76% (10 cases, and 7 with no value); dielectric constant κ 4% low and 23% (13 cases, and 1 with no value). Over amorphous materials of all sorts, they were 1% high and 2% for 50 bond lengths, and 1% high and 13% for 53 coordination numbers. The index did no better than predicting no change. No formation energy or thermal conductivity was compared.", "properties": {"Young's modulus": {"bar": "missed, with an error in a change of 31%, against a bar of 22% and 143% for predicting no change", "least_change_taken_as_resolved": "37%"}, "dielectric constant κ": {"bar": "missed, with an error in a change of 23%, against a bar of 15% and 40% for predicting no change", "least_change_taken_as_resolved": "27%"}, "mean bond length": {"bar": "missed, with an error in a change of 2.7% among films, against a bar of 2% and 22% for predicting no change", "least_change_taken_as_resolved": "4%"}, "mean coordination number": {"bar": "missed, with an error in a change of 13% (15% among films), against a bar of 10% and 69% for predicting no change", "least_change_taken_as_resolved": "17%"}}, "failed": {"refractive index": "an error in a change of 76%, against a bar of 3.5% and 18% for predicting no change"}}, "caution": "Some of these results are doubtful; see the notes after them.", "atoms_in_the_cell": {"C": 78, "N": 10, "Si": 12}, "density_g_per_cm3": 2.851, "youngs_modulus_gpa": 388.156, "mean_coordination": 3.42, "mean_bond_length_angstrom": 1.569, "formation_energy_ev_per_atom": 0.351, "pressure_gpa": 12.11, "bulk_modulus_gpa": 274.823, "shear_modulus_gpa": 153.469, "hse06_gap_between_levels_at_gamma_ev": 0.649, "failures": ["It gave no response to a field. Its ε∞ was very uneven or far too large, as a level in the gap can make it, and is left out."], "structure_from_the_learned_potential": {"cubic_cell_side_angstrom": 9.373, "positions_angstrom": {"C": [[4.691, 2.658, 1.606], [2.852, 3.295, 4.828], [1.527, 1.033, 8.036], [7.608, 2.326, 1.312], [6.002, 7.799, 3.592], [3.788, 2.982, 3.7], [8.157, 8.985, 6.001], [7.034, 4.185, 0.415], [5.017, 0.4, 8.593], [5.614, 7.629, 2.284], [7.382, 2.917, 9.19], [2.284, 0.79, 5.757], [4.739, 7.021, 7.718], [8.351, 8.012, 9.278], [6.695, 0.001, 6.036], [8.824, 2.939, 8.768], [4.492, 8.203, 1.811], [7.481, 3.856, 1.671], [7.583, 0.208, 7.27], [3.846, 9.247, 7.686], [7.5, 6.517, 5.205], [6.05, 8.734, 8.83], [2.851, 0.534, 1.959], [2.88, 2.2, 5.78], [4.068, 7.869, 0.463], [0.125, 9.212, 4.01], [7.879, 4.231, 4.092], [1.543, 0.199, 3.732], [7.372, 8.833, 8.527], [3.656, 3.21, 2.341], [0.797, 1.025, 5.909], [5.356, 1.806, 8.676], [2.681, 0.506, 0.586], [0.691, 6.962, 3.636], [0.505, 2.919, 3.758], [5.678, 2.425, 5.203], [8.831, 2.433, 7.329], [1.834, 1.104, 2.767], [7.932, 1.6, 4.595], [8.677, 7.549, 5.701], [6.518, 2.462, 8.013], [6.32, 6.899, 6.048], [2.767, 0.769, 7.242], [3.718, 9.164, 9.18], [5.404, 3.551, 5.96], [7.995, 5.067, 5.179], [1.348, 3.771, 4.591], [8.535, 0.097, 2.877], [6.085, 3.721, 7.208], [6.081, 6.37, 0.355], [5.631, 8.32, 5.866], [8.561, 2.919, 4.355], [5.304, 7.448, 9.079], [0.561, 1.508, 7.145], [4.638, 2.65, 0.197], [6.814, 1.529, 5.632], [5.747, 6.198, 7.027], [1.476, 0.962, 0.024], [3.801, 9.094, 2.586], [3.983, 9.061, 3.987], [9.059, 6.982, 8.751], [5.568, 2.055, 2.62], [5.159, 8.469, 4.463], [6.823, 1.633, 2.341], [6.489, 5.223, 9.08], [0.987, 2.31, 2.453], [4.378, 8.15, 6.772], [7.537, 4.664, 2.794], [5.024, 2.315, 3.928], [3.179, 2.194, 7.096], [6.183, 4.986, 7.716], [7.468, 1.728, 7.073], [2.632, 9.126, 4.682], [8.976, 0.609, 5.157], [7.131, 6.009, 2.715], [6.337, 6.595, 1.674], [0.115, 7.803, 4.494], [7.011, 6.842, 3.852]], "N": [[3.145, 6.022, 4.876], [0.47, 5.018, 7.163], [1.913, 5.19, 2.299], [2.969, 6.873, 0.31], [1.924, 7.262, 7.062], [0.344, 5.998, 0.16], [1.998, 3.829, 0.017], [0.765, 7.471, 2.303], [7.558, 0.941, 3.293], [3.331, 4.8, 7.407]], "Si": [[0.024, 1.845, 0.895], [1.755, 5.492, 3.945], [3.061, 6.362, 8.036], [8.688, 8.219, 1.683], [1.611, 6.434, 1.236], [2.913, 7.552, 5.686], [9.252, 3.927, 5.982], [3.815, 4.617, 5.753], [0.513, 4.447, 8.741], [2.099, 3.645, 1.694], [0.301, 6.718, 7.054], [3.354, 3.43, 8.423]]}}, "structure_relaxed_by_dft": {"cubic_cell_side_angstrom": 9.373, "positions_angstrom": {"C": [[4.664, 2.619, 1.593], [2.832, 3.336, 4.812], [1.56, 1.076, 8.036], [7.593, 2.29, 1.305], [6.0, 7.799, 3.603], [3.781, 2.992, 3.697], [8.147, 8.971, 6.017], [7.039, 4.16, 0.432], [5.051, 0.397, 8.661], [5.609, 7.637, 2.293], [7.387, 2.888, 9.199], [2.276, 0.824, 5.747], [4.737, 7.031, 7.735], [8.36, 7.995, 9.267], [6.679, 9.373, 6.049], [8.831, 2.914, 8.76], [4.484, 8.209, 1.819], [7.48, 3.818, 1.698], [7.555, 0.208, 7.274], [3.846, 9.265, 7.704], [7.471, 6.503, 5.224], [6.056, 8.7, 8.846], [2.83, 0.525, 1.973], [2.857, 2.232, 5.76], [4.064, 7.864, 0.468], [0.106, 9.2, 4.042], [7.881, 4.23, 4.133], [1.521, 0.204, 3.742], [7.372, 8.807, 8.52], [3.641, 3.181, 2.332], [0.795, 1.026, 5.914], [5.374, 1.799, 8.704], [2.705, 0.516, 0.597], [0.685, 6.983, 3.586], [0.494, 2.942, 3.732], [5.693, 2.442, 5.193], [8.831, 2.41, 7.331], [1.814, 1.106, 2.766], [7.931, 1.59, 4.597], [8.653, 7.517, 5.687], [6.516, 2.464, 7.997], [6.303, 6.897, 6.07], [2.788, 0.812, 7.235], [3.731, 9.163, 9.187], [5.433, 3.565, 5.953], [7.955, 5.052, 5.221], [1.345, 3.817, 4.583], [8.462, 0.004, 2.962], [6.08, 3.723, 7.212], [6.069, 6.35, 0.386], [5.625, 8.311, 5.88], [8.56, 2.906, 4.359], [5.304, 7.435, 9.098], [0.562, 1.502, 7.16], [4.66, 2.685, 0.182], [6.809, 1.531, 5.628], [5.731, 6.198, 7.052], [1.567, 1.073, 0.02], [3.791, 9.083, 2.603], [3.985, 9.065, 4.005], [9.029, 6.942, 8.749], [5.547, 2.013, 2.617], [5.164, 8.471, 4.479], [6.782, 1.563, 2.313], [6.485, 5.201, 9.103], [0.971, 2.293, 2.46], [4.385, 8.168, 6.797], [7.511, 4.629, 2.819], [5.013, 2.315, 3.934], [3.216, 2.227, 7.059], [6.175, 4.984, 7.736], [7.469, 1.727, 7.062], [2.635, 9.155, 4.682], [8.968, 0.592, 5.184], [7.052, 5.96, 2.755], [6.284, 6.558, 1.707], [0.102, 7.786, 4.482], [6.971, 6.803, 3.868]], "N": [[3.161, 6.053, 4.849], [0.486, 4.992, 7.141], [1.89, 5.17, 2.269], [2.978, 6.87, 0.312], [1.901, 7.273, 7.055], [0.376, 5.976, 0.136], [2.024, 3.833, 9.362], [0.847, 7.542, 2.265], [7.565, 0.921, 3.295], [3.343, 4.833, 7.379]], "Si": [[0.019, 1.732, 0.882], [1.759, 5.508, 3.912], [3.048, 6.378, 8.036], [9.006, 8.58, 1.494], [1.616, 6.44, 1.224], [2.902, 7.58, 5.683], [9.257, 3.914, 5.962], [3.833, 4.659, 5.729], [0.532, 4.428, 8.721], [2.086, 3.623, 1.67], [0.284, 6.689, 7.052], [3.396, 3.466, 8.398]]}}, "notes_on_the_results": {"known_limit": "A later test found that the cells of amorphous C₇₈Si₁₂N₁₀ at 2.851 g/cm³ (a packing of 88) have partly unmixed. On average, C is 95% of the atoms in a cell's richer half and 59% in the other, where a random mix would give about 85% and 71%. The means over the cells may therefore depend on their size, and needn't be a uniform film's. "}, "run_times": ["melt and quenches on learned NEPs in LAMMPS, and an anneal on PET-MAD-S 1.6, 6 runs (100 atoms): 4,697 to 6,124 s each on 4 vCPUs (AMD EPYC, Intel Xeon).", "r²SCAN+rVV10 relaxation in VASP, 6 runs (100 atoms): 259 to 1,352 s each on 16 vCPUs (AMD EPYC, Intel Xeon).", "r²SCAN response to a field in VASP, with no result, 2 runs: 35 to 40 s each on 16 vCPUs (AMD EPYC, Intel Xeon).", "r²SCAN+rVV10 elastic constants in VASP, 5 runs (100 atoms): 455 to 876 s each on 16 vCPUs (AMD EPYC, Intel Xeon).", "HSE06 levels in VASP, 4 runs (100 atoms): 43 to 57 s each on 16 vCPUs (AMD EPYC, Intel Xeon).", "r²SCAN optical spectrum in VASP, 4 runs (100 atoms): 197 to 419 s each on 16 vCPUs (AMD EPYC).", "r²SCAN response to a field in VASP, 2 runs (100 atoms): 794 to 2,235 s each on 16 vCPUs (AMD EPYC).", "r²SCAN+rVV10 force constants in VASP (100 atoms): 532 s on 16 vCPUs (AMD EPYC).", "r²SCAN+rVV10 force constants in VASP, with no result: 384 s on 16 vCPUs (AMD EPYC).", "r²SCAN+rVV10 elastic constants in VASP, with no result: 361 s on 16 vCPUs (AMD EPYC)."]}